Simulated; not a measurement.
{"formula": "V2O5", "space_group": "Pmmn", "property": "phonon spectrum", "method": {"name": "harmonic phonons by finite displacements in r²SCAN+rVV10", "program": "The DFT code for the forces and phonopy 4.13 for the interpolation, with our own scripts for the force constants and sums", "known_error": "In our tests of r²SCAN on insulators without moments, the highest optical frequency at Γ, without any longitudinal shift, was typically 1.3% from the measured one (91 crystals) and the entropy at 298 K 1.2% (62), with nine in ten within about 6 and 4%, but one soft polar mode was 30% too low."}, "notes": ["The force constants are from frozen waves at 8 distinct wavevectors, on a superlattice that is at least 7 Å across.", "The LO–TO splitting is from Born charges and ε∞ found by perturbation theory with r²SCAN.", "The optical frequencies at Γ are without the shift of the longitudinal modes.", "The sums over the modes are given whether or not the crystal survives to each temperature, and leave out anharmonicity and thermal expansion.", "An instability between the calculated wavevectors could be missed, as could a weak one to a uniform strain.", "The Debye temperature is that of a Debye spectrum with the same mean frequency, and can lie far from the usual one, which rests on the sound waves.", "The dispersion's lines are in the reciprocal axes of the conventional cell, and run from Γ up to the wave that doubles the primitive cell. A point with * is interpolated, which is least sure for the lowest branches, and can make a real mode imaginary. At ζ = 0 the longitudinal modes have their shift for that direction. On a superlattice under 10 Å across, a low mode with * can be off by half or more, as one was in our test of HfVGe. Here the interpolation may well make the lowest modes too soft.", "Wavevectors q are in the reciprocal axes of the conventional cell.", "The remaining notes are on the crystal's structure and ground state.", "A real form can lie above another if it is made at high pressure or temperature. DFT can also misrank two forms, as r²SCAN puts rutile above anatase, and hcp Co above bcc.", "In our tests on thirteen oxides of pentavalent V, the gap in r²SCAN was from 13% narrower than the measured one to 30% wider, and more often wider."], "caution": "Some of these results are doubtful; see the notes after them.", "values": {"has_imaginary_modes": false, "highest_frequency_cm-1": 1106, "optical_frequencies_at_gamma_cm-1": [64, 84, 115, 153, 153, 155, 162, 206, 210, 214, 227, 283, 287, 295, 298, 299, 308, 320, 327, 337, 364, 366, 411, 432, 479, 481, 494, 500, 504, 543, 636, 703, 703, 796, 976, 1016, 1019, 1035, 1036], "highest_longitudinal_frequency_at_gamma_cm-1": 1104, "frequencies_at_zone_boundary_cm-1": {"q = (0, 1/2, 0)": [46, 46, 49, 49, 109, 109, 141, 141, 154, 154, 206, 206, 220, 220, 291, 291, 292, 292, 299, 299, 326, 326, 375, 375, 401, 401, 476, 476, 497, 497, 520, 520, 619, 619, 703, 703, 978, 978, 1019, 1019, 1036, 1036], "q = (0, 0, 1/2)": [82, 84, 93, 98, 106, 117, 118, 125, 157, 159, 193, 218, 222, 227, 263, 281, 286, 286, 288, 294, 300, 315, 350, 355, 405, 410, 427, 475, 482, 491, 496, 497, 537, 590, 698, 698, 787, 816, 1080, 1090, 1092, 1103], "q = (1/2, 0, 1/2)": [88, 88, 91, 91, 99, 99, 146, 146, 169, 169, 204, 204, 213, 213, 291, 291, 359, 359, 371, 371, 390, 390, 415, 415, 418, 418, 452, 452, 462, 462, 521, 521, 576, 576, 780, 780, 846, 846, 1065, 1065, 1071, 1071], "q = (1/2, 1/2, 1/2)": [90, 90, 90, 90, 99, 99, 146, 146, 169, 169, 205, 205, 211, 211, 292, 292, 352, 352, 376, 376, 388, 388, 412, 412, 430, 430, 437, 437, 472, 472, 519, 519, 578, 578, 780, 780, 846, 846, 1065, 1065, 1071, 1071], "q = (0, 1/2, 1/2)": [90, 90, 101, 101, 102, 102, 129, 129, 158, 158, 196, 196, 224, 224, 265, 265, 286, 286, 291, 291, 315, 315, 362, 362, 408, 408, 473, 473, 493, 493, 504, 504, 543, 543, 698, 698, 802, 802, 1083, 1083, 1099, 1099], "q = (1/2, 0, 0)": [127, 127, 143, 143, 165, 165, 170, 170, 175, 175, 240, 240, 243, 243, 302, 302, 331, 331, 340, 340, 380, 380, 407, 407, 413, 413, 460, 460, 476, 476, 532, 532, 583, 583, 816, 816, 877, 877, 1019, 1019, 1021, 1021], "q = (1/2, 1/2, 0)": [133, 133, 141, 141, 158, 158, 165, 165, 183, 183, 241, 241, 241, 241, 302, 302, 331, 331, 341, 341, 375, 375, 402, 402, 428, 428, 443, 443, 489, 489, 528, 528, 584, 584, 816, 816, 877, 877, 1019, 1019, 1021, 1021]}, "dispersion_cm-1": {"(ζ, 0, 0)": {"ζ = 0": [0, 0, 0, 64, 84, 115, 153, 153, 155, 162, 206, 210, 226, 227, 283, 287, 298, 299, 308, 320, 325, 327, 337, 364, 366, 411, 432, 479, 481, 494, 503, 543, 636, 703, 703, 796, 858, 976, 1016, 1019, 1035, 1036], "ζ = 1/4*": [76, 76, 116, 132, 143, 151, 169, 185, 196, 198, 217, 226, 228, 235, 289, 310, 320, 322, 326, 337, 346, 357, 379, 386, 402, 406, 410, 414, 472, 490, 512, 523, 580, 643, 791, 836, 844, 939, 1016, 1018, 1029, 1030], "ζ = 1/2": [127, 127, 143, 143, 165, 165, 170, 170, 175, 175, 240, 240, 243, 243, 302, 302, 331, 331, 340, 340, 380, 380, 407, 407, 413, 413, 460, 460, 476, 476, 532, 532, 583, 583, 816, 816, 877, 877, 1019, 1019, 1021, 1021]}, "(0, ζ, 0)": {"ζ = 0": [0, 0, 0, 64, 87, 115, 153, 153, 155, 162, 206, 210, 214, 227, 283, 287, 295, 298, 299, 308, 320, 327, 364, 366, 398, 411, 479, 481, 494, 500, 503, 543, 592, 636, 703, 703, 976, 981, 1019, 1020, 1035, 1036], "ζ = 1/4*": [25, 25, 55, 59, 75, 126, 144, 153, 155, 155, 204, 209, 216, 225, 285, 288, 294, 298, 299, 301, 322, 330, 361, 383, 390, 410, 478, 479, 495, 499, 509, 535, 602, 632, 703, 703, 976, 980, 1019, 1019, 1035, 1036], "ζ = 1/2": [46, 46, 49, 49, 109, 109, 141, 141, 154, 154, 206, 206, 220, 220, 291, 291, 292, 292, 299, 299, 326, 326, 375, 375, 401, 401, 476, 476, 497, 497, 520, 520, 619, 619, 703, 703, 978, 978, 1019, 1019, 1036, 1036]}, "(0, 0, ζ)": {"ζ = 0": [0, 0, 0, 64, 84, 115, 153, 153, 155, 163, 206, 210, 214, 227, 283, 287, 295, 298, 299, 309, 320, 327, 337, 364, 366, 411, 432, 479, 494, 500, 503, 504, 543, 638, 703, 703, 796, 976, 1016, 1035, 1036, 1104], "ζ = 1/4*": [58, 58, 70, 82, 91, 95, 135, 154, 156, 158, 197, 215, 217, 227, 273, 285, 292, 293, 293, 297, 314, 317, 340, 363, 388, 419, 420, 477, 492, 493, 498, 501, 540, 607, 701, 701, 790, 879, 1056, 1064, 1071, 1106], "ζ = 1/2": [82, 84, 93, 98, 106, 117, 118, 125, 157, 159, 193, 218, 222, 227, 263, 281, 286, 286, 288, 294, 300, 315, 350, 355, 405, 410, 427, 475, 482, 491, 496, 497, 537, 590, 698, 698, 787, 816, 1080, 1090, 1092, 1103]}}, "density_of_states": {"bin_width_cm-1": 100, "percent_of_modes": [7, 18, 15, 17, 15, 8, 2, 4, 5, 1, 9, 0]}, "mean_frequency_cm-1": 425, "mean_frequency_by_element_cm-1": {"V": 367, "O": 448}, "debye_temperature_of_the_mean_frequency_K": 815, "widest_gap_cm-1": 35, "branch_groups": [{"branches": 14, "range_cm-1": [0, 243], "kinetic_energy_percent": {"O": 64, "V": 36}}, {"branches": 24, "range_cm-1": [263, 981], "kinetic_energy_percent": {"O": 75, "V": 25}}, {"branches": 4, "range_cm-1": [1016, 1106], "kinetic_energy_percent": {"O": 77, "V": 23}}], "zero_point_energy_meV_per_atom": 79.0, "vibrational_free_energy_meV_per_atom": {"50 K": 79, "100 K": 77, "200 K": 69, "298 K": 54, "600 K": -25, "1000 K": -184}, "vibrational_entropy_J_per_K_mol_atoms": {"50 K": 1.1, "100 K": 4.3, "200 K": 11.5, "298 K": 17.8, "600 K": 31.9, "1000 K": 43.8}, "isochoric_heat_capacity_J_per_K_mol_atoms": {"50 K": 2.5, "100 K": 7.1, "200 K": 13.9, "298 K": 17.7, "600 K": 22.3, "1000 K": 23.9}, "isochoric_specific_heat_at_298_K_J_per_g_K": 0.68, "mean_on_site_force_constant_N_per_m": {"V": 618, "O": 269}, "rms_displacement_along_one_axis_at_298_K_Å": null, "rms_displacement_along_one_axis_at_0_K_Å": null, "rms_displacement_by_axis_at_298_K_Å": null}, "measured": ["The measured heat capacity is 18.23 J/(K·mol of atoms), at 298 K, by drop calorimetry (Cook, Journal of the American Chemical Society, 1947).", "The measured standard entropy is 18.71 J/(K·mol of atoms), at 298 K (quoted by the CRC Handbook of Chemistry and Physics, 2000).", "The measured highest Raman-active phonon that isn't an LO mode is 994 cm⁻¹, by Raman spectroscopy, on a powder (Ruan et al., Nature Communications, 2022).", "A measured heat capacity is at constant pressure, and so tends to lie above one at constant volume. It also includes any share of the spins and of the conduction electrons.", "A measured entropy includes any share of the spins and of the conduction electrons, and what expansion adds, which a value at a fixed volume leaves out.", "A measured frequency includes anharmonicity, which a harmonic one leaves out, and a mode that the measurement doesn't see can lie higher.", "Measured: heat capacity 18.24 J/(K·mol of atoms) (298.15 K, evaluated compilation).", "Measured: heat capacity 130.6 J/(mol K), or 18.66 J/(K·mol of atoms) (298.15 K).", "Measured: heat capacity 127.63 J/(mol K) (298 K).", "Measured: highest zone-centre phonon 992 cm⁻¹ (Raman spectroscopy).", "Measured: highest zone-centre phonon 996 cm⁻¹ (layered V2O5 (PDF 41-1426), powder, operando Raman spectroscopy).", "Measured: standard entropy 131 J/(mol K) (298 K).", "Measured: standard entropy 131 J/(mol K), or 18.7 J/(K·mol of atoms) (orthorhombic, 298 K)."], "structure": {"origin_choice": 2, "cell": {"a": 3.535, "b": 11.564, "c": 4.222}, "sites": [["V", "4e", 0.25, 0.1018, 0.1118], ["O", "2a", 0.25, 0.25, 0.0064], ["O", "4e", 0.25, 0.1032, 0.4852], ["O", "4e", 0.25, 0.5687, 0.9962]], "relaxed_in": "r²SCAN+rVV10", "starting_structure": "a calculated one from the Materials Project"}, "ground_state": {"method": "r²SCAN+rVV10", "program": "dft", "energy_above_hull_meV_per_atom": 13, "magnetic_order": "none"}, "notes_on_the_results": {"notes": ["No mode is imaginary at the wavevectors that were calculated. Between them the interpolation dips to 13i cm⁻¹ in a few modes, which is probably its own error.", "The zone's boundary is listed only where a wave doubles the cell. The softest mode there has 59% of its kinetic energy on V and 41% on O, and moves the atoms mostly along a.", "The displacements are unsettled and may be far off, and the sums at 50 to 200 K are less sure than the rest, since they rest on the longest waves, which the interpolation makes too soft.", "The remaining notes are on the crystal's structure and ground state.", "The crystal's relaxation began in space group Pnma with 28 atoms in the primitive cell, and ended within 0.03 Å of the higher symmetry of space group Pmmn.", "The crystal lies 13 meV per atom above another structure of this formula, one from our own calculations in space group P4/n."]}, "run_times": {"this_property": ["r²SCAN+rVV10 single point (14 atoms, 144 k-points): 12 s on 4 vCPUs (AMD EPYC).", "r²SCAN+rVV10 single point, 59 runs: from 9 s (14 atoms, 144 k-points) to 44 s (28 atoms, 72 k-points) on 16 vCPUs, summing to 21 min.", "r²SCAN DFPT permittivity and Born charges with their ground state (14 atoms, 100 k-points, further k-points of its own for the field's response): 12 s on 16 vCPUs (AMD EPYC).", "phonopy, phonon spectrum and thermal properties from given force constants (14 atoms): 3 s on 4 vCPUs (AMD EPYC).", "phonopy, phonon density of states from given force constants (14 atoms): 3 s on 4 vCPUs (AMD EPYC).", "phonopy, phonon dispersion from given force constants (14 atoms): 2 s on 4 vCPUs (AMD EPYC).", "Together these used 5.7 vCPU-hours."]}}